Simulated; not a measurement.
{"material": "amorphous SiO₂/largely crystalline HfO₂ with an oxide layer of 75% B and 25% Sm", "family": "dipole layers between amorphous silica and largely crystalline hafnia", "design": {"dopant": "Sm", "codopant": "B", "share": 75}, "added_cations_1e14_per_cm2": {"B": 5.44, "Sm": 1.81}, "method": "Learned potentials made this structure. NEP89 quenched the two films, and PET-MAD relaxed them, and then, with every mass set to 25 u, melted the middle of the stack at 5000 K, held it at 3200 K for 4.5 ps, cooled it to 1400 K in 9 ps and then to 100 K, and relaxed it. r²SCAN in our DFT code at 500 eV (PAW, Γ point, dipole correction) then relaxed it for up to 12 steps, towards 0.12 eV/Å. Atoms tagged 0 stayed where the potentials put them, and those tagged 2 moved as one body. The undoped stacks' and crystalline oxides' values were calculated beforehand in our DFT code, with the same PAW files. A threshold shift is the vacuum step of a blank, which is the same stack with a layer of HfO₂, less this stack's. The learned potential is poor for open 4f shells, so it melted Y in place of Sm, and only the DFT relaxation tells the two apart. There Sm is trivalent, with its 4f electrons held in the core, so their levels are left out of the gap.", "check_against_measurements": "This method missed its check: for six elements, differences between mean shifts were 0.32 V off, where 0.25 was allowed and predicting no change gives 0.44. That supports a large change's direction, and not its size. The other quantities are unchecked. No measured shift was compared for B. No measured shift was compared for Sm.", "limits": "There is no silicon channel, gate metal or fixed charge, and the layer was put at the interface by hand. The potentials have no explicit long-range electrostatics. PET-MAD's energies favour large dipoles more than r²SCAN's do, so it probably exaggerates differences between layers. The slab's free faces can set its gap. The melt's height is fixed by an assumed volume for each oxide, which the added thickness mostly repeats.", "note": "This is one small glass. Its step scatters from glass to glass by 0.6 to 1.2 V, depending on the layer, so only the mean of many is a prediction. A state's shares are as our DFT code divides it among the atoms, and another division would give other shares.", "caution": "Some of these results are doubtful; see the notes after them.", "zero_of_the_shifts": "The blank only adds HfO₂ to HfO₂, which should shift nothing, yet its vacuum step lies 0.26 ± 0.05 V from that of the stack with no layer, for an unknown cause. So the zero of these shifts is unsure by about that much, and those from the blank were mostly more negative than the measured ones. This layer's mean shift is negative from the blank and positive from the stack with no layer, so the calculation doesn't show which way it moves a threshold.", "threshold_shift_of_all_cells_V": {"mean": -0.208, "standard_error": 0.078, "cells": 127, "mean_from_the_stack_with_no_layer": 0.052}, "r2SCAN": {"vacuum_step_hafnia_less_silica_eV": -2.405, "slab_gap_eV": 3.617, "highest_filled_state_shares": {"O": 0.95, "Si": 0.03, "Hf": 0.0, "B": 0.0, "Sm": 0.01}, "lowest_empty_state_shares": {"O": 0.4, "Si": 0.0, "Hf": 0.6, "B": 0.0, "Sm": 0.0}, "threshold_shift_V": 1.638, "largest_force_left_eV_per_angstrom": 0.109, "dopants": {"B": {"effective_coordination_number": 2.97, "oxygen_bond_angstrom": 1.369, "share_of_its_oxygens_on_Si": 0.35, "share_of_its_oxygens_on_Hf": 0.47}, "Sm": {"effective_coordination_number": 5.43, "oxygen_bond_angstrom": 2.321, "share_of_its_oxygens_on_Si": 0.5, "share_of_its_oxygens_on_Hf": 0.42}}, "Si_O_Si_bridges": 42, "oxygens_on_one_Si": 12, "O_O_bonds": 0}, "structure_from_the_learned_potentials": {"cell_angstrom": [10.5, 10.5, 29.0], "elements": "O Si Si O O Si Si O O Si O O O O O O Si Si O O O O O Si O O O O O Si O O Si Si Si O O O O O Si O Si O O Si O Si O O O O O O Si Si Si O Si O Si O O O O O Si Si Si O O O O O Hf O O O O O Hf O Hf O Hf O O O O Hf O O O O O Hf O Hf Hf O Hf O O Hf Hf O O O O Hf O O Hf O O Hf Hf O Hf Hf O Hf Hf O O O Hf O O O O Hf O Hf O O Hf Hf O O O O O O O O O B O O O B Sm B O Sm O O O B B B O O", "tags": "10001001011011011111001100001111101001110010110010011001110010110010011122221221212122121122222112222121121211221221121211111121211221122211111111111111111111111111", "positions_angstrom": [[1.429, 3.078, 11.007], [0.858, 0.258, 6.665], [0.683, 7.931, 6.317], [0.767, 7.976, 7.947], [5.986, 3.199, 12.426], [5.648, 7.048, 6.572], [1.409, 3.101, 6.73], [6.578, 5.166, 13.684], [6.904, 7.275, 5.52], [0.338, 1.062, 14.801], [10.351, 8.587, 13.047], [8.52, 2.298, 8.193], [1.704, 9.811, 11.837], [4.384, 10.085, 10.938], [2.857, 6.079, 8.037], [2.373, 8.918, 9.704], [0.869, 4.556, 11.281], [2.805, 10.17, 10.673], [10.296, 7.316, 10.884], [5.113, 7.585, 12.734], [10.346, 3.455, 6.472], [1.143, 9.414, 5.783], [0.557, 2.507, 14.083], [0.31, 8.842, 11.567], [4.306, 6.373, 5.916], [8.108, 4.556, 6.971], [7.948, 8.412, 7.604], [8.141, 2.042, 5.719], [6.502, 0.537, 11.903], [7.418, 2.471, 9.447], [9.898, 4.719, 10.661], [1.762, 5.586, 10.436], [8.126, 5.476, 13.246], [8.178, 8.204, 5.983], [5.826, 0.146, 10.496], [1.36, 10.481, 8.188], [1.685, 6.778, 5.789], [2.779, 1.198, 10.046], [6.481, 9.435, 9.624], [2.573, 6.909, 12.844], [8.206, 0.493, 6.273], [6.148, 6.028, 7.72], [7.097, 2.011, 12.268], [6.993, 0.261, 7.368], [0.788, 4.843, 12.935], [3.992, 6.531, 12.2], [1.627, 2.932, 8.317], [8.802, 3.104, 6.796], [10.312, 9.604, 10.162], [5.395, 8.51, 7.301], [6.852, 3.969, 9.222], [8.043, 2.371, 10.966], [4.113, 6.423, 10.532], [9.749, 0.4, 6.787], [2.838, 5.842, 6.443], [2.393, 2.728, 9.735], [9.174, 6.174, 10.565], [8.077, 6.116, 11.764], [6.639, 9.308, 8.036], [1.596, 1.596, 6.097], [10.409, 3.958, 14.067], [2.412, 4.269, 6.157], [4.447, 4.994, 12.664], [6.102, 1.475, 9.545], [9.667, 7.594, 5.794], [8.064, 9.692, 5.278], [3.141, 5.523, 9.584], [0.899, 9.18, 9.038], [7.376, 5.182, 8.288], [8.382, 6.148, 9.148], [7.663, 1.728, 13.751], [3.542, 3.911, 9.613], [4.651, 6.536, 21.91], [4.321, 8.286, 23.721], [3.172, 10.036, 23.295], [7.129, 4.786, 23.675], [6.15, 4.779, 20.092], [9.574, 8.289, 23.718], [7.172, 10.04, 21.716], [8.932, 4.057, 13.394], [0.508, 1.287, 22.189], [0.495, 3.177, 18.212], [5.765, 4.786, 22.197], [8.627, 4.707, 19.41], [3.175, 3.036, 23.293], [1.877, 4.792, 23.671], [0.006, 4.714, 15.514], [7.178, 6.53, 21.714], [4.208, 1.269, 16.321], [7.193, 10.147, 19.543], [4.648, 3.036, 21.902], [4.647, 10.039, 21.911], [9.899, 6.54, 21.906], [1.876, 1.287, 23.661], [9.573, 4.792, 23.722], [1.849, 9.956, 19.64], [3.101, 6.792, 17.778], [8.428, 6.537, 23.298], [5.763, 1.289, 22.2], [9.571, 1.282, 23.717], [8.426, 3.038, 23.304], [3.083, 0.869, 19.095], [1.923, 3.04, 21.709], [1.98, 2.963, 19.554], [3.446, 10.274, 15.373], [7.178, 3.037, 21.717], [3.652, 3.314, 18.661], [9.899, 3.041, 21.913], [0.721, 1.262, 20.032], [9.801, 8.116, 18.129], [9.892, 10.037, 21.9], [7.132, 8.286, 23.667], [9.954, 1.303, 18.24], [1.923, 10.034, 21.708], [1.927, 6.536, 21.709], [7.393, 3.105, 19.665], [7.303, 6.408, 19.485], [4.317, 1.291, 23.721], [4.745, 8.246, 18.435], [3.175, 6.536, 23.296], [1.343, 4.801, 20.11], [4.696, 1.676, 18.182], [1.904, 6.623, 19.521], [6.324, 2.979, 17.757], [0.44, 6.376, 18.145], [0.636, 8.153, 20.024], [0.514, 4.791, 22.194], [6.032, 6.812, 17.947], [1.88, 8.289, 23.666], [8.492, 1.324, 19.777], [8.566, 6.481, 17.684], [8.426, 10.036, 23.297], [7.129, 1.291, 23.676], [9.716, 4.735, 17.457], [5.972, 8.282, 20.096], [4.319, 4.782, 23.716], [0.512, 8.29, 22.19], [5.761, 8.288, 22.197], [1.675, 7.542, 15.912], [5.936, 1.409, 19.998], [9.567, 0.379, 14.062], [8.401, 8.353, 19.493], [0.444, 9.898, 18.176], [5.62, 7.855, 15.071], [3.365, 8.897, 16.886], [4.464, 9.548, 13.919], [5.622, 10.059, 18.204], [5.652, 4.442, 12.91], [8.771, 6.494, 14.307], [8.724, 8.638, 16.369], [3.178, 8.387, 19.727], [8.293, 0.714, 14.394], [0.769, 6.971, 14.036], [7.437, 3.398, 17.068], [1.694, 0.218, 14.702], [7.203, 6.709, 15.862], [8.301, 10.469, 17.738], [7.66, 0.132, 15.465], [10.412, 1.272, 16.326], [5.09, 8.314, 13.909], [8.236, 9.902, 16.464], [2.648, 7.66, 16.785], [7.683, 4.492, 16.349], [8.6, 2.842, 17.611]]}, "structure_after_r2SCAN": {"cell_angstrom": [10.5, 10.5, 29.0], "elements": "O Si Si O O Si Si O O Si O O O O O O Si Si O O O O O Si O O O O O Si O O Si Si Si O O O O O Si O Si O O Si O Si O O O O O O Si Si Si O Si O Si O O O O O Si Si Si O O O O O Hf O O O O O Hf O Hf O Hf O O O O Hf O O O O O Hf O Hf Hf O Hf O O Hf Hf O O O O Hf O O Hf O O Hf Hf O Hf Hf O Hf Hf O O O Hf O O O O Hf O Hf O O Hf Hf O O O O O O O O O B O O O B Sm B O Sm O O O B B B O O", "tags": "10001001011011011111001100001111101001110010110010011001110010110010011122221221212122121122222112222121121211221221121211111121211221122211111111111111111111111111", "positions_angstrom": [[1.528, 3.12, 11.0], [0.858, 0.258, 6.665], [0.683, 7.931, 6.317], [0.767, 7.976, 7.947], [6.1, 3.16, 12.463], [5.648, 7.048, 6.572], [1.409, 3.101, 6.73], [6.811, 5.066, 13.734], [6.904, 7.275, 5.52], [0.689, 1.132, 14.677], [10.334, 8.662, 13.049], [8.52, 2.298, 8.193], [1.697, 9.818, 11.813], [4.393, 10.095, 10.941], [2.857, 6.079, 8.037], [2.376, 8.917, 9.702], [0.985, 4.607, 11.228], [2.815, 10.177, 10.657], [10.299, 7.31, 10.929], [5.374, 7.585, 12.671], [10.346, 3.455, 6.472], [1.143, 9.414, 5.783], [0.986, 2.625, 14.112], [0.283, 8.872, 11.557], [4.306, 6.373, 5.916], [8.108, 4.556, 6.971], [7.948, 8.412, 7.604], [8.141, 2.042, 5.719], [6.558, 0.51, 11.885], [7.426, 2.473, 9.435], [10.03, 4.728, 10.571], [1.879, 5.666, 10.44], [8.343, 5.334, 13.192], [8.178, 8.204, 5.983], [5.84, 0.141, 10.493], [1.36, 10.481, 8.188], [1.685, 6.778, 5.789], [2.799, 1.201, 10.025], [6.489, 9.429, 9.625], [2.838, 6.974, 12.89], [8.206, 0.493, 6.273], [6.148, 6.028, 7.72], [7.186, 1.967, 12.237], [6.993, 0.261, 7.368], [0.961, 4.93, 12.865], [4.213, 6.548, 12.173], [1.627, 2.932, 8.317], [8.802, 3.104, 6.796], [10.289, 9.592, 10.144], [5.395, 8.51, 7.301], [6.852, 3.969, 9.222], [8.099, 2.36, 10.931], [4.257, 6.4, 10.508], [9.749, 0.4, 6.787], [2.838, 5.842, 6.443], [2.442, 2.736, 9.703], [9.228, 6.14, 10.525], [8.134, 5.922, 11.711], [6.639, 9.308, 8.036], [1.596, 1.596, 6.097], [10.709, 4.01, 14.028], [2.412, 4.269, 6.157], [4.667, 5.028, 12.678], [6.108, 1.481, 9.559], [9.667, 7.594, 5.794], [8.064, 9.692, 5.278], [3.234, 5.54, 9.562], [0.899, 9.18, 9.038], [7.376, 5.182, 8.288], [8.404, 6.141, 9.132], [7.828, 1.672, 13.675], [3.592, 3.918, 9.571], [5.081, 6.477, 21.785], [4.751, 8.226, 23.596], [3.602, 9.977, 23.17], [7.56, 4.727, 23.55], [6.552, 4.725, 19.975], [10.004, 8.23, 23.593], [7.602, 9.98, 21.59], [9.206, 3.955, 13.402], [0.939, 1.227, 22.064], [0.895, 3.101, 18.091], [6.195, 4.726, 22.072], [9.012, 4.658, 19.314], [3.605, 2.976, 23.168], [2.308, 4.732, 23.546], [0.329, 4.802, 15.454], [7.608, 6.471, 21.588], [4.597, 1.304, 16.2], [7.607, 10.073, 19.394], [5.078, 2.977, 21.777], [5.077, 9.98, 21.786], [10.33, 6.48, 21.78], [2.306, 1.227, 23.536], [10.003, 4.732, 23.597], [2.257, 9.908, 19.515], [3.381, 6.846, 17.604], [8.858, 6.477, 23.173], [6.193, 1.229, 22.075], [10.001, 1.223, 23.592], [8.857, 2.978, 23.178], [3.476, 0.83, 18.962], [2.353, 2.981, 21.584], [2.38, 2.898, 19.43], [3.778, 10.346, 15.259], [7.609, 2.977, 21.592], [4.048, 3.292, 18.55], [10.329, 2.981, 21.788], [1.135, 1.204, 19.928], [10.259, 8.028, 17.944], [10.323, 9.977, 21.775], [7.562, 8.227, 23.542], [10.339, 1.239, 18.133], [2.353, 9.974, 21.583], [2.357, 6.476, 21.584], [7.786, 3.042, 19.546], [7.688, 6.381, 19.355], [4.748, 1.231, 23.596], [5.111, 8.232, 18.268], [3.605, 6.476, 23.171], [1.753, 4.729, 20.004], [5.089, 1.661, 18.063], [2.311, 6.55, 19.411], [6.705, 2.929, 17.641], [0.802, 6.236, 18.117], [1.07, 8.085, 19.888], [0.944, 4.731, 22.069], [6.353, 6.742, 17.859], [2.31, 8.229, 23.54], [8.893, 1.256, 19.677], [8.937, 6.438, 17.581], [8.856, 9.976, 23.172], [7.559, 1.231, 23.551], [10.085, 4.679, 17.401], [6.374, 8.232, 19.949], [4.75, 4.723, 23.591], [0.943, 8.23, 22.065], [6.191, 8.228, 22.072], [1.644, 7.783, 16.136], [6.332, 1.359, 19.872], [9.909, 0.61, 13.844], [8.829, 8.318, 19.321], [0.809, 9.867, 18.105], [5.78, 7.876, 15.04], [3.616, 8.98, 16.779], [4.76, 9.59, 13.803], [6.016, 10.014, 18.059], [5.837, 4.416, 12.939], [9.035, 6.422, 14.145], [9.155, 8.588, 16.233], [3.606, 8.338, 19.614], [8.621, 0.744, 14.249], [0.94, 7.09, 14.056], [7.824, 3.34, 16.964], [2.034, 0.267, 14.553], [7.465, 6.669, 15.733], [8.679, 10.431, 17.594], [8.097, 0.048, 15.305], [10.735, 1.194, 16.205], [5.326, 8.329, 13.836], [8.669, 9.856, 16.322], [2.821, 7.802, 16.764], [8.073, 4.431, 16.253], [8.975, 2.785, 17.536]]}, "notes_on_the_results": {"known_limit": "Where our DFT code holds a lanthanide's 4f shell in the core, it uses pslibrary's PAW files with an added f projector. That projector was set by agreement with VASP, so a repeat in VASP isn't wholly independent. "}, "run_times": ["melt and quench of 2 cells with the learned potential PET-MAD, 64 runs (164 atoms): 2,184 to 7,458 s each on 4 vCPUs (AMD EPYC, Intel Xeon).", "r²SCAN relaxation in our DFT code, 128 runs (164 atoms): 127 to 865 s each on 16 vCPUs (AMD EPYC, Intel Xeon).", "HSE06 single point in our DFT code, 4 runs (164 atoms): 640 to 742 s each on 16 vCPUs (AMD EPYC, Intel Xeon)."]}